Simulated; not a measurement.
{"formula": "C12H12CoN10O2", "space_group": "Aea2", "property": "band gap", "method": {"name": "HSE06, without phonons or spin–orbit coupling", "program": "dft", "known_error": "In our tests on 44 magnetic insulators of 3d metals, HSE06 missed the measured gap, mostly an edge of absorption, by 0.7 eV on average, and was usually too wide."}, "notes": ["The least direct gap is taken within one spin.", "HSE06's band edges were sought on its k-mesh, at points where the ground state's bands lie at or near their edges, and where its own levels pointed to a narrower gap. So a place that symmetry doesn't fix is usually taken from those bands, and is only rough.", "Excitations within a partly filled d shell can absorb light far below this gap.", "Coordinates of k are in the reciprocal axes of the conventional cell.", "The remaining notes are on the crystal's structure and ground state.", "r²SCAN+rVV10 can choose the wrong magnetic order, or give one to a crystal that really has none."], "caution": "The crystal's structure or ground state is in some doubt; see the notes after the results.", "values": {"band_gap_eV": 3.87, "gap_type": "between opposite spins", "valence_top_at": "Γ", "conduction_bottom_at": "near k = (0, 1, 0.33)", "least_direct_gap_eV": 3.92, "least_direct_gap_at": "zone-boundary point k = (0, 1, 0)"}, "structure": {"cell": {"a": 12.401, "b": 15.98, "c": 7.363}, "sites": [["Co", "4a", 0, 0, 0.0064], ["C", "8b", 0.0278, 0.1857, 0.1044], ["C", "8b", 0.0693, 0.2661, 0.0997], ["C", "8b", 0.1449, 0.1404, 0.8836], ["C", "8b", 0.1559, 0.2827, 0.984], ["C", "8b", 0.1935, 0.2181, 0.8737], ["C", "8b", 0.2124, 0.3625, 0.9909], ["O", "4a", 0, 0, 0.2916], ["O", "4a", 0, 0, 0.7323], ["N", "8b", 0.064, 0.1235, 0.999], ["N", "8b", 0.1595, 0.4488, 0.5075], ["N", "8b", 0.1696, 0.4363, 0.0422], ["N", "8b", 0.1816, 0.3693, 0.4661], ["N", "8b", 0.2481, 0.4894, 0.5521], ["H", "8b", 0.0368, 0.33, 0.6969], ["H", "8b", 0.0567, 0.4733, 0.1576], ["H", "8b", 0.0392, 0.3134, 0.1918], ["H", "8b", 0.0585, 0.4807, 0.8693], ["H", "8b", 0.1721, 0.0897, 0.7976], ["H", "8b", 0.2608, 0.2279, 0.783]], "relaxed_in": "r²SCAN+rVV10", "starting_structure": "a measured one from the Crystallography Open Database"}, "ground_state": {"method": "r²SCAN+rVV10", "program": "dft", "energy_above_hull_meV_per_atom": 240, "band_gap_eV": 1.59, "magnetic_order": "ferromagnetic", "kind_of_order_is_decided_in_this_method": false}, "notes_on_the_results": {"notes": ["The valence top is in the majority spin, and the conduction bottom in the other.", "The remaining notes are on the crystal's structure and ground state.", "The magnetic order is undecided, since the lowest states are too close to rank with confidence. The spins lie 7.2 Å or more apart and hardly couple, so they would be paramagnetic at all but the lowest temperatures.", "The gap depends on the order: in r²SCAN+rVV10 and on the same k-points, another state, with opposed spins and no net moment, has a gap that is 0.05 eV wider."]}, "run_times": {"this_property": ["HSE06 single point with band energies (74 atoms, 12 k-points, bands at 5 k-points, spin-polarised): 4.1 min on 32 vCPUs (Intel Xeon)."]}}